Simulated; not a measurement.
{"film": "CoAl", "face": "CoAl(110)", "precursor": "Co(CO)3(NO)", "co_reactants": ["Al(C2H5)3"], "about": "A calculated cycle of thermal atomic layer deposition (ALD), in growth on one face of the film itself, so it says nothing of nucleation on another material. Its values are calculated, and use a measurement only where they say so. The precursor and the process may never have been tried, and volatility wasn't calculated. * marks an adsorbed species, (g) a gas and (s) a solid. Formulas show which atoms are joined, and no multiple bonds.", "caveat": "In rev-vdW-DF2's tests of this slab with Cl, CO and an adatom, a finer k-mesh than the energies' moved an energy of adsorption by up to 0.02 eV (0.8%), a wider cell (where the site was the same) by 0.006 eV (0.3%), and more held layers by 0.04 eV (1.9%), where the percentages are of those energies' mean size. The clean slab has no moment in rev-vdW-DF2, but r²SCAN+rVV10 has a magnetic state that is 41 meV an atom lower, which isn't used.", "series": ["Thermal ALD on CoAl(110) with Al(C2H5)3, in which the metal's precursor changes", "Thermal ALD on CoAl(110) from Co(CO)3(NO), in which the co-reactant changes", "Thermal ALD from Co(CO)3(NO) and Al(C2H5)3, in which the film or its face changes"], "conditions": "Co(CO)3(NO) at 10 Pa for 2 s, then Al(C2H5)3 at 100 Pa for 10 s, each followed by 5 s in vacuum. Single Al(C2H5)3 units are in equilibrium with larger molecules, which are taken to land as such units with no barrier.", "method": {"slab": "The slab was cut from the crystal at rev-vdW-DF2's lattice (a = 2.839 Å), and is 6.2 Å thick, with its lowest 50% of atoms held and Al and Co outermost. It's the face that NiAl and RhAl have lowest in rev-vdW-DF2, and its surface energy is 5% above that of CoAl's own lowest, (210), at the middle of the film's range of chemical potentials.", "dft": "Plane-wave PAW DFT in our DFT code. Each adsorbed fragment and each step was calculated alone on a slab about 11 to 14 Å wide. Learned potentials proposed poses and paths, and rev-vdW-DF2 gave the structures and the adsorbates' harmonic vibrations. r²SCAN+rVV10, optB88-vdW and RPBE are single points on those. optB88-vdW is close kin to rev-vdW-DF2, so their agreement shows little. RPBE has no dispersion, and can leave a molecule unbound on those structures, which acts as a false barrier to its landing, so its kinetics means little for bulky precursors. r²SCAN+rVV10 would make this slab a magnet, so for states with a moment it ran without spin, and rev-vdW-DF2's change with spin was added. ", "network": "The steps were listed by rule: the loss of each ligand, the scissions of small fragments, chosen transfers of H and of ligands, and the ways to volatile products. A step outside that list may be faster. A metal complex or silane that any of our cycles doses is taken only in the pose in which it lands, even where a step makes it on the face. Some have a form that is lower by 0.2 to about 2 eV, so such a step can be far too slow. No step here joins C* to C2*, which can matter. The co-reactant by itself runs on all this cycle's steps, which depend on the precursor's ligands, so its own deposit, and whether growth counts as self-limited, can differ greatly between cycles on one face.", "rates": "Harmonic transition-state theory, on the adsorbates' own modes less a saddle's lowest, with those under 50 cm⁻¹ raised to that, and ideal gases with their full entropy. There's no tunnelling, and equivalent paths count once. Diffusion and a molecule's landing in its adsorbed state are assumed to have no barrier. An atom joins or leaves a solid, with no barrier, as a bare adatom. On a flat face a lone one usually lies well above the solid, so the last ligand may leave more easily at a real step or island. A metal atom can also do so with one of the face's O, as at a kink, and in a further run with one halogen. Either can give etching, which may or may not be real. Where DFT's layers of a compound film's own elements, or of Al or Zn, gather into islands, atoms also pass straight between those and the solids, which can speed etching as well as growth, though a step's values are a lone adatom's. Other atoms first have to leave theirs.", "simulation": "Our own mean-field rate equations, with 15 sites a nm² and nothing fitted to measurements, ran from the clean face for up to 100 cycles. Residues can go on building up for thousands, so even a growth that isn't marked as still changing may later fall, or stop. By-products never return, one with a metal, Si or B but no C or H leaves no faster than its vapour pressure in that functional allows (where it isn't also a reactant, and the calculated solids and 100 Pa of O2 can make it up; RPBE's is often many powers of ten above the others', and can give false etching), and the face keeps its structure. In a cycle, residues stay on top and block the face, and a solid that their chemical potentials favour is only noted. The precursor was also run by itself, on the steps that all its cycles on this face share, and once more with its metal's carbides, nitrides, oxides and phosphides free to grow and one atomic layer of the film within reach. Any carbon of its own can also become graphite, with no barrier, in a third such run, and in no other. In those three its own O, and its N except on a nitride, are crowded as its other fragments are. No other solid has a surface of its own, so the model can miss the growth of an oxide that ends a real window. The cycles ended sooner only where they repeated exactly, or were very slow to integrate. Any others are marked as still changing if their deposit varied by over 5% plus 0.005 atoms a nm² in the last 30, unless they swing. A swing's mean can depend on the time steps. The metal and each calculated compound of the film's two elements can grow, with no barrier to nucleation or to mixing, though a bare metal atom reaches a compound only through its pure solid, and one atomic layer of the earlier film can react in each cycle, or in the whole of a reactant's run by itself. Many windows rest on that depth. Bare foreign adatoms that are under 1e-20 a site name no solid, unless the face also holds islands of them, or bare carbon chains.", "crowding": "A fragment's binding weakens as in DFT's layers of it, or of one with the same two or more atoms other than H, and steeply beyond the densest, which a small cell can make too sharp for a large ligand. Any other, and NH3, is raised by the layer's spreading pressure times its van der Waals footprint, and if it's volatile by at most its binding. Any attraction in DFT's layers is left out, unless single atoms gather into islands. A gas with a calculated vapour pressure counts as volatile above 1e-4 Pa, a sharp switch that can itself start or stop the growth. Only this cycle's own layers lend their curves, so another cycle on this face may crowd the same fragment differently. A molecule that may lie on top of the layer takes almost no room, so one that evaporates slowly can pile up past a layer. A metal complex's saddle is raised as its reactants are, and any other by the mean of its two sides. There are no hydrogen bonds between unlike species, so NH3 and H2O are hindered too much. In 5678 of our rev-vdW-DF2 calculations of a fragment or a saddle in a layer of another, made after this rule was chosen, the mean rise was 0.52 eV, and 0.80 eV by this rule, whose mean error was 0.50 eV (77% of the rises' mean size). 40% of those layers were of O, CO, Cl or F, and 75% on pure metals. A full layer can jam, since a step's products need their whole size in it, which can give a false lack of growth. Growth can be very sensitive to those sizes: making one residue 7% smaller cut one cycle's a hundredfold, and giving fragments that differ only in H their own sizes, in place of one, moved some onsets by over 200 K, in several functionals alike. The model also assumes that H crowds only H, that bare metal atoms crowd only each other, that a co-reactant's own O, N, halogen, Si, B, Al or Zn species crowd only each other (but for O beside a halide or oxide precursor), and that all the rest crowd each other. In DFT's layers those groups do crowd each other. The assumption stands in for a real layer's defects and for reactions on top of it, so the groups' amounts can add up to more than a real face holds. One further run has a single group."}, "checks_against_measurements": ["This model missed our pass mark against published processes (70% of each outcome right, and temperatures within 50 K, better than guessing their median and 75% in order). So did an earlier version, whose cases guided its changes. It ran at its own doses, on flat faces, and is fitted to no case, but wasn't built blind to any. Growth counted, self-limited or not, at any temperature that the paper tried, unless one foreign solid stayed favoured. The figures are rev-vdW-DF2's. Its new cases are too few for a pass. Of 6 processes that grew the metal, it grew it in 3, but all of those are just old cases with one more dose. In 6 that grew an oxide or a nitride, it grew no metal, but nothing else either. For 7 precursors, its temperatures of decomposition were a mean 219 K from the published ones (42% of the absolute temperature; +162 K with its sign), or 120 K (23%; +40 K) if their carbon can become graphite, against 85 K for guessing their median. Many of the published ones are only upper bounds, and one is disputed. On the old cases, which are no test of the changes, it grew the metal in 19 of the 24 that did (RPBE in 4, and rev-vdW-DF2 in 2 if every adsorbate crowds every other), and wrongly in 3 of the 11 that didn't. It was off by 78 K (16%; +58 K) in 18 lowest reported temperatures of growth, against 47 K for guessing, and by 267 K (50%; +255 K) in 8 of decomposition, or 126 K (24%; +37 K) with graphite, against 86 K. Temperatures outside 50 to 650 °C count as those ends, and without graphite 9 of the 15 precursors didn't decompose below 650 °C. Most of the processes that grew the metal burn the ligands of Ru, Rh or Ir, and none confirms the model's growth from a chloride, or of a silicide or an aluminide.", "Against the tabulated enthalpies of 26 whole reactions of 12 precursors (halides, carbonyls and RuO₄), for each molecule of precursor, the mean absolute error was 1.57 eV (47% of the mean size) in rev-vdW-DF2, 1.59 (47%) in r²SCAN+rVV10, 1.94 (57%) in optB88-vdW and 1.76 (52%) in RPBE. Every one was too far uphill in every method, so the methods' spread doesn't show this error. VASP repeated three of them in all but RPBE, and was a further 0.05 to 0.36 eV uphill (2% to 13% of the error). In rev-vdW-DF2, 93 differences between them of over 0.3 eV (5.1 on average) were 15% off, and 95% had the right sign. So rev-vdW-DF2 missed our pass mark (0.5 eV and 15%). For 3 that burn two precursors' ligands, the mean absolute error was 5.53 eV (8.9% of the mean size) in rev-vdW-DF2, 4.46 (7.1%) in r²SCAN+rVV10, 5.67 (9.1%) in optB88-vdW and 4.88 (7.8%) in RPBE. So rev-vdW-DF2 missed our pass mark (the same).", "Against 15 barriers of small molecules on Ru, Rh, Ir and NiAl, derived from measurements (three are those of functionals that match molecular beams, one of them RPBE), the mean absolute error was 0.41 eV (46% of the mean size) in rev-vdW-DF2, 0.50 (55%) in r²SCAN+rVV10, 0.35 (39%) in optB88-vdW and 0.16 (18%) in RPBE. On average rev-vdW-DF2 put the 7 from the gas 0.56 eV (77%) too low, the 5 splittings on the surface 0.29 eV (31%) too low and the 3 recombinations 0.28 eV (22%) too high. In rev-vdW-DF2, 29 differences between them of over 0.2 eV (0.87 on average) were 58% off, and 86% had the right sign. So rev-vdW-DF2 missed our pass mark (0.2 eV and 25%, with differences under 50% off and 85% right in sign). RPBE met it. Trends between faces are barely tested. No measured case had a halogen, a precursor or a large ligand, or was on Mo or a silicide.", "Against 9 binding energies of H, O and small molecules on Ru, Rh and Ir, derived from measurements, the mean absolute error was 0.33 eV (29% of the mean size) in rev-vdW-DF2, 0.49 (43%) in r²SCAN+rVV10, 0.33 (29%) in optB88-vdW and 0.29 (25%) in RPBE. In rev-vdW-DF2, all of them were too strong. RPBE's error is mostly that of NH₃ and two alkanes, which it binds too weakly or not at all. In rev-vdW-DF2, 7 differences between them of over 0.2 eV (0.61 on average) were 25% off, and 100% had the right sign. So rev-vdW-DF2 missed our pass mark (0.2 eV and 25%, with differences under 50% off and 85% right in sign). Trends between faces are barely tested. No measured case had a halogen, a precursor or a large ligand, or was on Mo or a compound."], "this_network": {"fragments": 51, "steps": {"with a saddle": 72, "with no saddle on their lowest proposed path": 3, "with an estimated top": 1}, "layers": 19}, "how_steps_are_given": "Each functional's list is the reaction energy and the barrier (electronic, in eV), and log10 of the rate constant per second at 200, 300 and 400 °C. All are for the bare face, and count from reactants that lie apart, so crowding changes them. A rate is the constant times each reactant's coverage, and a landing's is for one site at its dose's pressure. The bonds and the prefactor are rev-vdW-DF2's, and the prefactor goes with the electronic barrier at 300 °C. The lists of fastest steps rank only scissions, chosen transfers and desorption, and not additions or most other reverse steps, which may be faster.", "cycle": {"simulation": "rev-vdW-DF2's at 400 °C", "outcome": "no growth of CoAl, with solid Al2O3 favoured; the co-reactant by itself, from the clean face, goes on depositing its own metal", "route": "A closed route for one unit of film, which doesn't run at any useful rate. It's pieced together from the commonest steps in any of that simulation's cycles, with a preference for taking up a co-reactant and for ordinary by-products.", "net": {"reaction": "Al(C2H5)3(g) + Co(CO)3(NO)(g) → CoAl(s) + 3 C2H4(g) + 3 CO(g) + 3/2 H2(g) + NO(g)", "electronic energy, and free energy at 200, 300 and 400 °C with each gas at 1 bar, in eV": {"rev-vdW-DF2": [5.31, 0.62, -0.22, -1.06], "r²SCAN+rVV10": [5.51, 0.83, -0.02, -0.86], "optB88-vdW": [5.28, 0.6, -0.25, -1.09], "RPBE": [4.72, 0.04, -0.81, -1.65]}, "agreement": "The functionals agree on the sign at 300 °C, where they differ by up to 0.79 eV, or 243% of its mean size.", "by_other_methods": {"about": "Enthalpy at 298 K, partly from measurement. The gases and the solid's free atoms are in each method, in Gaussians, with rev-vdW-DF2's vibrations. The atoms condense by their elements' measured enthalpies of sublimation (CRC Handbook, 2000), and a compound forms from its elements in rev-vdW-DF2. It has no spin–orbit coupling, whose lowering of a heavy atom would put deposition further downhill. No rate or simulation uses it. Against the tabulated enthalpies of 12 reductions of gaseous halides and oxides by H₂, the mean absolute error was 0.46 eV (20% of the mean size) in ωB97M-V, 0.55 (23%) in ωB97M(2) and 0.35 (15%) in CCSD(T). So ωB97M-V missed our pass mark (0.5 eV and 15%). On the 26 reactions by which the slabs' methods were checked, the mean absolute error was 0.72 eV (21% of the mean size) in ωB97M-V, 0.85 (25%) in ωB97M(2) and 0.32 (9.4%) in CCSD(T). On the 3 that burn ligands, the mean absolute error was 1.68 eV (2.7% of the mean size) in ωB97M-V, 1.68 (2.7%) in ωB97M(2) and 0.32 (2.1%) in CCSD(T) (on the 1 that gave a value). No scored case had Rh or Ir. The double hybrid ωB97M(2) can break down on Ni and Co complexes: it gives 4.0 eV for Ni(CO)4 → Ni + 4 CO, over twice CCSD(T)'s 1.9. No scored case had Co.", "enthalpy_at_25_°C_eV": {"ωB97M-V": 1.83, "ωB97M(2)": 5.58}}}, "doses": [{"dose": "Co(CO)3(NO)", "sum": "Co(CO)3(NO)(g) + Al* → CoAl(s) + 3 CO(g) + NO(g)", "steps": [{"step": "Co(CO)3(NO)(g) → Co(CO)3(NO)*", "rev-vdW-DF2": [-2.85, 0.0, 3.8, 3.7, 3.7], "r²SCAN+rVV10": [-3.2, 0.0, 3.8, 3.7, 3.7], "optB88-vdW": [-2.87, 0.0, 3.8, 3.7, 3.7], "RPBE": [-1.1, 0.0, 3.8, 3.7, 3.7]}, {"step": "Co(CO)3(NO)* → Co(CO)3* + NO*", "note": "Its lowest proposed path had no saddle. Any further barrier is the height of a pose on that path over the lowest one.", "rev-vdW-DF2": [-0.86, 0.12, 11.9, 12.2, 12.4], "r²SCAN+rVV10": [-0.86, 0.08, 12.3, 12.5, 12.7], "optB88-vdW": [-0.71, 0.14, 11.6, 12.0, 12.2], "RPBE": [-1.07, 0.07, 12.4, 12.6, 12.8], "log10_prefactor": 13.2}, {"step": "Co(CO)3* → Co(CO)2* + CO*", "rev-vdW-DF2": [-0.7, 0.38, 9.4, 10.1, 10.5], "r²SCAN+rVV10": [9.5, 10.1, 10.6], "optB88-vdW": [-0.62, 9.5, 10.2, 10.6], "RPBE": [-0.7, 0.24, 10.9, 11.3, 11.6], "bonds_at_the_saddle": "Co–O 2.69 Å", "log10_prefactor": 13.4}, {"step": "Co(CO)2* → Co(CO)* + CO*", "rev-vdW-DF2": [0.57, 7.1, 8.1, 8.9], "r²SCAN+rVV10": [0.49, 7.9, 8.8, 9.4], "optB88-vdW": [0.09, 0.56, 7.2, 8.2, 8.9], "RPBE": [-0.08, 0.57, 7.0, 8.1, 8.8], "bonds_at_the_saddle": "Co–C 2.86 Å", "log10_prefactor": 13.1}, {"step": "Co(CO)* → Co* + CO*", "rev-vdW-DF2": [-0.53, 0.06, 11.8, 11.9, 12.0], "r²SCAN+rVV10": [-0.5, 0.07, 11.7, 11.8, 11.9], "optB88-vdW": [-0.53, 0.06, 11.8, 11.9, 12.0], "RPBE": [-0.6, 0.1, 11.4, 11.6, 11.7], "bonds_at_the_saddle": "Co–C 2.19 Å", "log10_prefactor": 12.5}, {"step": "CO* → CO(g)", "times": "3", "rev-vdW-DF2": [2.3, 2.3, -7.9, -3.8, -0.9], "r²SCAN+rVV10": [2.53, 2.53, -10.3, -5.8, -2.6], "optB88-vdW": [2.23, 2.23, -7.1, -3.2, -0.4], "RPBE": [1.9, 1.9, -3.6, -0.3, 2.1], "log10_prefactor": 16.4}, {"step": "NO* → NO(g)", "rev-vdW-DF2": [2.72, 2.72, -11.8, -6.9, -3.4], "r²SCAN+rVV10": [2.72, 2.72, -11.8, -6.9, -3.4], "optB88-vdW": [2.62, 2.62, -10.8, -6.0, -2.7], "RPBE": [2.07, 2.07, -4.8, -1.2, 1.4], "log10_prefactor": 17.0}, {"step": "Co* → Co(s)", "note": "r²SCAN+rVV10's energy is left out, since the adatom's borrowed change with spin wouldn't cancel against the solid's own. That functional's simulation still uses it.", "reaction_energy_eV": {"rev-vdW-DF2": -0.96, "optB88-vdW": -0.91, "RPBE": -0.7}}, {"step": "Co(s) + Al* → CoAl(s)", "reaction_energy_eV": {"rev-vdW-DF2": -0.65, "r²SCAN+rVV10": -0.53, "optB88-vdW": -0.62, "RPBE": -0.77}}]}, {"dose": "Al(C2H5)3", "sum": "Al(C2H5)3(g) → Al* + 3 C2H4(g) + 3/2 H2(g)", "steps": [{"step": "Al(C2H5)3(g) → Al(C2H5)3*", "rev-vdW-DF2": [-1.7, 0.0, 4.9, 4.8, 4.8], "r²SCAN+rVV10": [-1.89, 0.0, 4.9, 4.8, 4.8], "optB88-vdW": [-1.68, 0.0, 4.9, 4.8, 4.8], "RPBE": [-0.24, 0.0, 1.4, 1.2, 1.0]}, {"step": "Al(C2H5)3* → Al(C2H5)2* + C2H5*", "note": "Its lowest proposed path had no saddle. Any further barrier is the height of a pose on that path over the lowest one.", "rev-vdW-DF2": [-0.58, 0.0, 13.0, 12.8, 12.7], "r²SCAN+rVV10": [-0.84, 0.0, 13.0, 13.1, 13.1], "optB88-vdW": [-0.42, 0.05, 12.5, 12.4, 12.4], "RPBE": [-0.45, 0.28, 10.0, 10.4, 10.7], "log10_prefactor": 12.8}, {"step": "Al(C2H5)2* → Al(C2H5)* + C2H5*", "rev-vdW-DF2": [-0.44, 0.01, 12.4, 12.4, 12.4], "r²SCAN+rVV10": [-0.52, 0.02, 12.3, 12.3, 12.3], "optB88-vdW": [-0.36, 0.02, 12.3, 12.3, 12.4], "RPBE": [-0.45, 0.03, 12.2, 12.2, 12.3], "bonds_at_the_saddle": "Al–C 2.40 Å", "log10_prefactor": 12.5}, {"step": "Al(C2H5)* → Al* + C2H5*", "rev-vdW-DF2": [0.57, 1.26, -0.9, 1.3, 2.9], "r²SCAN+rVV10": [0.53, 1.35, -1.8, 0.6, 2.3], "optB88-vdW": [0.69, 1.35, -1.9, 0.5, 2.2], "RPBE": [1.09, 1.71, -5.8, -2.7, -0.5], "bonds_at_the_saddle": "Al–C 2.45 Å", "log10_prefactor": 12.4}, {"step": "C2H5* → C2H4* + H*", "times": "3", "rev-vdW-DF2": [-0.72, 0.17, 11.3, 11.5, 11.6], "r²SCAN+rVV10": [-0.82, 0.14, 11.6, 11.7, 11.8], "optB88-vdW": [-0.62, 0.28, 10.2, 10.5, 10.8], "RPBE": [-0.54, 0.32, 9.7, 10.1, 10.4], "bonds_at_the_saddle": "C–H 1.44 Å", "log10_prefactor": 13.0}, {"step": "C2H4* → C2H4(g)", "times": "3", "rev-vdW-DF2": [1.4, 1.4, 2.4, 5.0, 6.7], "r²SCAN+rVV10": [1.69, 1.69, -0.7, 2.4, 4.5], "optB88-vdW": [1.25, 1.25, 4.0, 6.3, 7.8], "RPBE": [0.61, 0.61, 10.8, 11.9, 12.6], "log10_prefactor": 17.2}, {"step": "2 H* → H2*, with no saddle by assumption", "times": "3/2", "note": "Many starts of H2* fell apart as they relaxed on the learned potential PET-MAD, so the simulation lets it split and rejoin with no saddle, beside any path that has one. DFT didn't test that.", "reaction_energy_eV": {"rev-vdW-DF2": 1.43, "r²SCAN+rVV10": 1.67, "optB88-vdW": 1.3, "RPBE": 1.2}}, {"step": "H2* → H2(g)", "times": "3/2", "rev-vdW-DF2": [0.04, 0.04, 11.6, 11.5, 11.4], "r²SCAN+rVV10": [0.04, 0.04, 11.7, 11.6, 11.5], "optB88-vdW": [0.05, 0.05, 11.5, 11.4, 11.3], "RPBE": [0.0, 0.0, 12.1, 11.9, 11.8], "log10_prefactor": 11.9}]}]}, "competing_reactions": {"fastest_steps_of_each_reactant_and_ligand": {"Co(CO)3(NO)*": [{"step": "Co(CO)3(NO)* → Co(CO)3* + NO*", "values": "as above"}, {"step": "Co(CO)3(NO)* → Co(CO)2(NO)* + CO*", "rev-vdW-DF2": [-1.44, 10.3, 10.6, 10.8], "r²SCAN+rVV10": [-1.58, 0.08, 11.1, 11.3, 11.4], "optB88-vdW": [-1.28, 0.22, 9.6, 10.0, 10.3], "RPBE": [-1.84, 0.0, 11.9, 11.9, 11.9], "bonds_at_the_saddle": "Co–C 1.95 Å", "log10_prefactor": 12.0}, {"step": "Co(CO)3(NO)* → Co(CO)3(NO)(g)", "rev-vdW-DF2": [2.85, 2.85, -11.6, -6.4, -2.8], "r²SCAN+rVV10": [3.2, 3.2, -15.4, -9.5, -5.4], "optB88-vdW": [2.87, 2.87, -11.9, -6.6, -3.0], "RPBE": [1.1, 1.1, 7.0, 9.0, 10.3], "log10_prefactor": 18.6}], "Al(C2H5)3*": [{"step": "Al(C2H5)3* → Al(C2H5)2* + C2H5*", "values": "as above"}, {"step": "Al(C2H5)3* → Al(C2H5)3(g)", "rev-vdW-DF2": [1.7, 1.7, 1.0, 4.0, 6.1], "r²SCAN+rVV10": [1.89, 1.89, -1.1, 2.3, 4.6], "optB88-vdW": [1.68, 1.68, 1.2, 4.2, 6.2], "RPBE": [0.24, 0.24, 13.0, 13.1, 13.1], "log10_prefactor": 18.9}], "CO*": [{"step": "CO* → CO(g)", "values": "as above"}, {"step": "CO* → C* + O*", "rev-vdW-DF2": [0.25, 1.95, -8.1, -4.6, -2.2], "r²SCAN+rVV10": [0.12, 2.02, -9.0, -5.3, -2.8], "optB88-vdW": [0.19, 1.94, -8.1, -4.6, -2.2], "RPBE": [0.82, 2.34, -12.3, -8.1, -5.1], "bonds_at_the_saddle": "C–O 1.75 Å", "log10_prefactor": 12.5}], "NO*": [{"step": "NO* → N* + O*", "rev-vdW-DF2": [-2.22, 0.33, 9.3, 9.9, 10.3], "r²SCAN+rVV10": [-2.55, 0.27, 10.0, 10.4, 10.7], "optB88-vdW": [-2.38, 0.23, 10.3, 10.7, 11.0], "RPBE": [-1.73, 0.59, 6.5, 7.6, 8.3], "bonds_at_the_saddle": "N–O 1.68 Å", "log10_prefactor": 12.8}, {"step": "NO* → NO(g)", "values": "as above"}], "C2H5*": [{"step": "C2H5* → C2H4* + H*", "values": "as above"}, {"step": "C2H5* → CH3CH* + H*", "rev-vdW-DF2": [-0.45, 0.26, 11.0, 11.4, 11.6], "r²SCAN+rVV10": [-0.55, 0.31, 10.5, 11.0, 11.3], "optB88-vdW": [-0.34, 0.3, 10.6, 11.0, 11.3], "RPBE": [0.3, 10.7, 11.1, 11.4], "bonds_at_the_saddle": "C–H 1.65 Å", "log10_prefactor": 13.7}, {"step": "C2H5* → CH2* + CH3*", "rev-vdW-DF2": [0.01, 1.11, 1.3, 3.4, 4.8], "r²SCAN+rVV10": [1.2, 0.4, 2.6, 4.1], "optB88-vdW": [0.13, 1.13, 1.1, 3.2, 4.6], "RPBE": [0.19, 1.2, 0.4, 2.6, 4.1], "bonds_at_the_saddle": "C–C 2.01 Å", "log10_prefactor": 13.1}]}, "the_precursor_alone": {"about": "One dose and purge of the precursor on the clean face at 400 °C, in rev-vdW-DF2's simulation.", "gases_given_off_less_taken_up_per_nm2": {"CO(g)": 24, "Co(CO)3(NO)(g)": -7.9, "N2(g)": 1.8, "NO(g)": 0.056}, "left_on_each_nm2": {"O*": 7.9, "N*": 4.3, "Co*": 0.3}, "one_of_its_routes": "Co(CO)3(NO)(g) → Co(s) + 3 CO(g) + N* + O*", "steps": [{"step": "Co(CO)3(NO)(g) → Co(CO)3(NO)*", "values": "as above"}, {"step": "Co(CO)3(NO)* → Co(CO)3* + NO*", "values": "as above"}, {"step": "Co(CO)3* → Co(CO)2* + CO*", "values": "as above"}, {"step": "Co(CO)2* → Co(CO)* + CO*", "values": "as above"}, {"step": "Co(CO)* → Co* + CO*", "values": "as above"}, {"step": "NO* → N* + O*", "values": "as above"}, {"step": "CO* → CO(g)", "times": "3", "values": "as above"}, {"step": "Co* → Co(s)", "values": "as above"}]}, "by_thermodynamics": {"about": "Each reactant's most favourable overall reaction by itself or with the film, whatever its rate, among the calculated solids and this network's gases, by rev-vdW-DF2's free energy at 300 °C.", "Co(CO)3(NO)": {"reaction": "11/3 CoAl(s) + Co(CO)3(NO)(g) → 4/3 Al2O3(s) + AlN(s) + 14/3 Co(s) + 3 C(s)", "electronic energy, and free energy at 200, 300 and 400 °C with each gas at 1 bar, in eV": {"rev-vdW-DF2": [-15.16, -13.4, -13.04, -12.68], "r²SCAN+rVV10": [-17.53, -15.76, -15.41, -15.05], "optB88-vdW": [-16.1, -14.33, -13.97, -13.61], "RPBE": [-11.39, -9.62, -9.27, -8.91]}, "agreement": "The functionals agree on the sign at 300 °C, where they differ by up to 6.14 eV, or 48% of its mean size."}, "Al(C2H5)3": {"reaction": "Al(C2H5)3(g) → 1/4 Al4C3(s) + 3/2 C(s) + 15/4 CH4(g)", "electronic energy, and free energy at 200, 300 and 400 °C with each gas at 1 bar, in eV": {"rev-vdW-DF2": [-2.5, -4.0, -4.27, -4.53], "r²SCAN+rVV10": [-2.67, -4.17, -4.44, -4.7], "optB88-vdW": [-2.47, -3.97, -4.24, -4.5], "RPBE": [-2.22, -3.72, -3.99, -4.25]}, "agreement": "The functionals agree on the sign at 300 °C, where they differ by up to 0.45 eV, or 11% of its mean size."}}, "decomposition_in_the_gas": {"method": "Single points in Gaussian bases in our DFT code, on PBE0-D3(BJ) structures, for the single steps that a search with the learned potential OrbMol-v2 found likeliest. Saddles have transition-state theory's rates, and bonds that break without one a ceiling, from rejoining at every collision. The rates are for 10 Pa of the vapour in 100 Pa of N2, and are forward ones alone, so less is lost where the products rejoin. Surfaces, chains and routes of several steps aren't counted, and can be far faster. Against 5 measured rates of silanes' and aluminium alkyls' eliminations at high pressure, the rates were off by a mean factor of 18.1 in ωB97M-V, 19.8 in PBE0-D3(BJ) and 86.0 in r²SCAN-D4. As free-energy barriers, in ωB97M-V, 8 differences between them of over 0.2 eV (0.68 on average) were 29% off, and 100% had the right sign. So ωB97M-V missed our pass mark (tenfold, with differences under 50% off and 85% right in sign). No transition metal's rate was checked, nor the slowing at low pressure. These rates aren't in the simulation.", "Co(CO)3(NO)": {"fastest_at_400_°C": "Co(CO)3(NO) → Co(CO)2(NO) + CO", "doubts": ["Some of these results are doubtful; see the notes after them."], "log10 of a ceiling on the calculated channels' forward rate per second at 200, 300 and 400 °C": {"ωB97M-V": [3.1, 4.5, 5.4], "PBE0-D3(BJ)": [1.3, 3.2, 4.4], "r²SCAN-D4": [-2.5, 0.6, 2.5], "ωB97M(2)": [-10.8, -5.6, -2.1]}, "notes_on_the_results": {"doubts": ["The energy of Co(CO)3(NO) → Co(CO)2(NO) + CO by ωB97M(2) lies 78 kJ/mol outside the other functionals' 125 to 198 (all electronic). Either side may be wrong.", "CCSD(T)'s energy of Co(CO)3(NO) → Co(CO)2(NO) + CO isn't given, as its restricted orbitals can't hold opposed spins."]}}, "Al(C2H5)3": {"fastest_at_400_°C": "Al(C2H5)3 → AlH(C2H5)2 + C2H4", "log10 of the calculated channels' forward rate per second at 200, 300 and 400 °C": {"ωB97M-V": [-1.5, 1.0, 2.8], "PBE0-D3(BJ)": [-0.8, 1.6, 3.3], "r²SCAN-D4": [0.5, 2.6, 4.2], "ωB97M(2)": [-2.0, 0.6, 2.4], "CCSD(T)": [-1.8, 0.8, 2.6]}}}}, "simulated_growth": {"about": "Simulated every 25 °C. Growth is the metal's atoms a nm² in the last cycle, and counts from 0.15. It's unlimited, as in chemical vapour deposition, if it's over 30 or if a dose of the precursor by itself still deposits over a quarter as much after 200 to 1,900 s of it, on the shared steps, which lack any traps or routes that this cycle's add. That deposit may then still be changing, by tenfold or more. What one reactant deposits otherwise is named at about that share, and etching is a net loss of the metal. Such rates assume an endless supply of gas. Self-limited growth needn't be saturated, since the cycle may clear the residues that stop a reactant by itself. A window is where growth is self-limited, the metal's share of the deposit is within 9 at.% of the film's, the precursor doesn't go on depositing with its residues, and no foreign solid is named. One is named only if it's favoured at the end of every dose (in unlimited growth, of the precursor's), among the elements and the incomplete set of compounds, nearly all binary, that were calculated. The face also has to hold over one atom a nm² of each of its foreign elements, even if only in whole ligands, so a solid may be favoured within a window too. Of several, the one that gains most for each of its atoms is named, though another may be more stable. Here the precursor by itself gets up to 2,900 s, which end in up to 600 doses of 2 s. Wherever growth passed those tests as self-limited, up to five cycles were also run with the precursor's dose 100 times as long, and likewise with that of any co-reactant with Al or Zn. The precursor's part of a deposit is its metal, and that co-reactant's is all the rest. Unless that part was then under 4.5 atoms a nm², or under 7.5 times the usual growth, whole runs followed with the dose 10 and 100 times as long, and one that swings gives its mean. A rise from one length to the next is steep if each usual dose's length adds over 0.15 atoms a nm², and over a quarter of the usual growth. Growth doesn't count as self-limited where that part passes 45 atoms a nm² (80 for the precursor on a metal, with a co-reactant of Si or B, or with one of Al or Zn where the precursor alone deposits under 0.15) with or after a steep rise, even if it then levels off. Where the hundredfold dose gave under 45, but over 13.5 and over 22.5 times the usual growth, a dose 1,000 times as long was run too, which counts only if its own rise is steep. All those runs start from the clean face, which a longer dose can poison sooner, so a rise can be missed. The amounts are given up to 400 °C, and not for the further runs. All four functionals put every checked deposition from a halide, a carbonyl or RuO4 too far uphill, by about half of its enthalpy's mean size, so a lack of growth, or etching, may be false even where they agree.", "doubt": "Any metal from the precursor by itself grows at this compound face's rates, though it would soon cover the face, so such growth may be false. The precursor's carbon has no sink in the model's main runs, so any that stays shuts the face, and limits the growth by assumption. A lack of deposition by the precursor alone, or a window's upper end, is therefore no sign that it's stable. In the other limit, if its carbon can also become graphite with no barrier, which may be too easy, the precursor alone still stops up to 650 °C in rev-vdW-DF2. Other residues, or fragments that don't reach bare C, can still shut the face, so that is no sign of stability either. Near or below the simulated amounts of N* and O*, DFT's layers rebuild the face or react, so their saturation is unsure, and a real face may go on reacting.", "rev-vdW-DF2": {"outcomes": {"50 to 200 °C": "no growth of CoAl, with solid AlN favoured", "225 to 275 °C": "no growth of CoAl, with solid AlN favoured; the co-reactant by itself, from the clean face, goes on depositing its own metal", "300 to 400 °C": "no growth of CoAl, with solid Al2O3 favoured; the co-reactant by itself, from the clean face, goes on depositing its own metal", "425 to 500 °C": "the cycles deposit an excess of the co-reactant's metal, off the film's composition, with solid C favoured; a dose converts or removes nearly all of the main solid within reach, so the amounts may depend on that assumed depth; the co-reactant by itself, from the clean face, goes on depositing its own metal", "525 to 575 °C": "no growth of CoAl, with solid Al2O3 favoured; the co-reactant by itself, from the clean face, goes on depositing its own metal", "600 °C": "growth, off the film's composition, with solid Al2O3 favoured; the co-reactant by itself, from the clean face, goes on depositing its own metal", "625 °C": "the cycles deposit an excess of the co-reactant's metal, off the film's composition; a dose converts or removes nearly all of the main solid within reach, so the amounts may depend on that assumed depth; the co-reactant by itself, from the clean face, goes on depositing its own metal", "650 °C": "the cycles deposit an excess of the co-reactant's metal, off the film's composition, with solid C favoured; a dose converts or removes nearly all of the main solid within reach, so the amounts may depend on that assumed depth; the co-reactant by itself, from the clean face, goes on depositing its own metal"}, "°C": [100, 150, 200, 250, 300, 350, 400], "Co in a cycle": [0, 0, 0, 0.016, 0.015, 0, 0], "Al in a cycle": [0, 0, 0, 0.0099, 0.015, 0, 0], "Co from the precursor alone, with no sink for its carbon": [0, 0, 0, 0, 0, 0, 0], "Co from the precursor alone, if its residues can form solids, and its carbon graphite, with no barrier": [0, 0, 0, 0, 0, 0, 0], "atoms from Al(C2H5)3 alone, in one dose after a long exposure of the clean face": [0, 0.018, 0.054, 0.61, 4.3, 23, 91], "still_changing_in_the_last_cycle": "50 and 275 to 350 °C", "earlier_cycles_that_did_grow_where_the_last_doesn't,_if_ten_or_more": {"75 °C": 18, "300 °C": 19, "325 °C": 20, "350 °C": 16, "375 °C": 13, "400 °C": 10}, "C left in broken ligands by its first dose": [0, 0, 0, 0, 0, 0, 0], "at_400_°C_where_the_cycles_give_no_growth": {"left_on_each_nm2": {"O*": 15, "Al*": 13, "Al(C2H5)*": 4.7}, "most_limiting_step": "None was confirmed. Making Co(CO)3(NO)* → Co(CO)2(NO)* + CO* ten times faster both ways raises the growth a few cycles later from 0.00044 to 0.0013, the most of 22 tried that pile up no residue, but that gain fades. Over the last 20 of 200 more cycles the mean growth is 0.0002 with that haste, and 0.00012 without. No other step was followed so long."}}, "r²SCAN+rVV10": {"outcomes": {"50 to 200 °C": "no growth of CoAl, with solid AlN favoured", "225 to 375 °C": "no growth of CoAl, with solid AlN favoured; the co-reactant by itself, from the clean face, goes on depositing its own metal", "400 to 475 °C": "no growth of CoAl, with solid Al2O3 favoured; the co-reactant by itself, from the clean face, goes on depositing its own metal", "500 to 525 °C": "the cycles deposit an excess of the co-reactant's metal, off the film's composition, with solid C favoured; a dose converts or removes nearly all of the main solid within reach, so the amounts may depend on that assumed depth; the co-reactant by itself, from the clean face, goes on depositing its own metal", "600 to 650 °C": "the cycles deposit an excess of the co-reactant's metal, off the film's composition, with solid C favoured; a dose converts or removes nearly all of the main solid within reach, so the amounts may depend on that assumed depth; the co-reactant by itself, from the clean face, goes on depositing its own metal"}, "°C": [100, 150, 200, 250, 300, 350, 400], "Co in a cycle": [0, 0, 0, 0, 0.018, 0.074, 0.067], "Al in a cycle": [0, 0, 0, 0, 0.0099, 0.062, 0.027], "Co from the precursor alone, with no sink for its carbon": [0, 0, 0, 0, 0.008, 0.011, 0], "Co from the precursor alone, if its residues can form solids, and its carbon graphite, with no barrier": [0, 0, 0, 0, 0, 0, 0], "atoms from Al(C2H5)3 alone, in one dose after a long exposure of the clean face": [0, 0, 0.056, 0.58, 5.0, 33, 170], "still_changing_in_the_last_cycle": "350 to 475 °C", "earlier_cycles_that_did_grow_where_the_last_doesn't,_if_ten_or_more": {"100 °C": 23, "375 °C": 51, "400 °C": 46}, "C left in broken ligands by its first dose": [0, 0, 0, 0, 0, 0, 0], "at_400_°C_where_the_cycles_give_no_growth": {"left_on_each_nm2": {"O*": 15, "Al*": 13, "Al(C2H5)*": 4.7, "N*": 0.55}, "most_limiting_step": "NO* → NO(g), in the dose and purge of Co(CO)3(NO). Its barrier on the bare face is 2.72 eV. Made ten times faster both ways, it raises the growth a few cycles later from 0.061 to 0.31, the most of 16 tried that pile up no residue. Over the last 20 of 200 more cycles the mean growth is 0.052 with that haste, and 0.008 without."}}, "optB88-vdW": {"outcomes": {"50 to 275 °C": "no growth of CoAl, with solid AlN favoured", "300 °C": "no growth of CoAl, with solid AlN favoured; the co-reactant by itself, from the clean face, goes on depositing its own metal", "325 to 425 °C": "no growth of CoAl, with solid Al2O3 favoured; the co-reactant by itself, from the clean face, goes on depositing its own metal", "450 to 475 °C": "the cycles deposit an excess of the co-reactant's metal, off the film's composition, with solid C favoured; a dose converts or removes nearly all of the main solid within reach, so the amounts may depend on that assumed depth; the co-reactant by itself, from the clean face, goes on depositing its own metal", "500 to 550 °C": "no growth of CoAl, with solid Al2O3 favoured; the co-reactant by itself, from the clean face, goes on depositing its own metal", "575 to 600 °C": "growth, off the film's composition, with solid Al2O3 favoured; the co-reactant by itself, from the clean face, goes on depositing its own metal", "625 °C": "the cycles deposit an excess of the co-reactant's metal, off the film's composition, with solid C favoured; a dose converts or removes nearly all of the main solid within reach, so the amounts may depend on that assumed depth; the co-reactant by itself, from the clean face, goes on depositing its own metal", "650 °C": "the cycles deposit an excess of the co-reactant's metal, off the film's composition; a dose converts or removes nearly all of the main solid within reach, so the amounts may depend on that assumed depth; the co-reactant by itself, from the clean face, goes on depositing its own metal"}, "°C": [100, 150, 200, 250, 300, 350, 400], "Co in a cycle": [0, 0, 0, 0.0079, 0.033, 0.0058, 0], "Al in a cycle": [0, 0, 0, 0, 0.0083, 0.0058, 0], "Co from the precursor alone, with no sink for its carbon": [0, 0, 0, 0, 0, 0, 0], "Co from the precursor alone, if its residues can form solids, and its carbon graphite, with no barrier": [0, 0, 0, 0, 0, 0, 0], "atoms from Al(C2H5)3 alone, in one dose after a long exposure of the clean face": [0, 0, 0.023, 0.036, 0.29, 1.8, 8.7], "still_changing_in_the_last_cycle": "50 and 300 to 350 °C", "earlier_cycles_that_did_grow_where_the_last_doesn't,_if_ten_or_more": {"350 °C": 18, "375 °C": 16, "400 °C": 12}, "C left in broken ligands by its first dose": [0, 0, 0, 0, 0, 0, 0], "at_400_°C_where_the_cycles_give_no_growth": {"left_on_each_nm2": {"O*": 15, "Al*": 14, "Al(C2H5)*": 4.7}, "most_limiting_step": "None was found within a few cycles, but making NO* → NO(g) ten times faster both ways helps later. Over the last 20 of 200 more cycles the mean growth is 0.00015 with that haste, and 4e-05 without. No other step was followed so long."}}, "RPBE": {"outcomes": {"50 to 275 °C": "no growth of CoAl, with solid AlN favoured", "300 °C": "no growth of CoAl, with solid Al2O3 favoured", "325 to 350 °C": "self-limited growth, off the film's composition, with solid Al2O3 favoured", "375 °C": "self-limited growth, with solid AlN favoured", "400 to 475 °C": "self-limited growth, with solid C favoured", "500 to 525 °C": "growth, with solid C favoured; the deposit rises steeply with a longer dose of Al(C2H5)3, to several layers", "550 to 650 °C": "growth, with solid C favoured; the co-reactant by itself, from the clean face, goes on depositing its own metal"}, "°C": [100, 150, 200, 250, 300, 350, 400], "Co in a cycle": [0.0082, 0.037, 0.049, 0.092, 0.14, 0.3, 0.65], "Al in a cycle": [0, 0, 0, 0, 0, 0, 0.8], "Co from the precursor alone, with no sink for its carbon": [0, 0.035, 0.045, 0.053, 0.044, 0.041, 0.019], "Co from the precursor alone, if its residues can form solids, and its carbon graphite, with no barrier": [0, 0, 0.008, 0.037, 0.041, 0.04, 0.019], "atoms from Al(C2H5)3 alone, in one dose after a long exposure of the clean face": [0, 0, 0, 0, 0.021, 0.045, 0.096], "atoms a nm² in a cycle with longer doses of Co(CO)3(NO)": {"325 °C, where a longer dose's amounts are still changing": {"times as long": [1, 10, 100], "Co": [0.43, 0.27]}, "350 °C, where a longer dose's amounts are still changing": {"times as long": [1, 10, 100], "Co": [0.3, 0.42, 0.23]}}, "atoms a nm² in a cycle with longer doses of Al(C2H5)3": {"350 °C": {"times as long": [1, 10, 100], "Co": [0.3, 0.49, 0.47], "Al": [0, 1.1, 4.3]}, "400 °C": {"times as long": [1, 10, 100], "Co": [0.65, 0.65, 0.65], "Al": [0.8, 1.9, 9.1]}}, "still_changing_in_the_last_cycle": "125 and 275 to 350 °C", "earlier_cycles_that_did_grow_where_the_last_doesn't,_if_ten_or_more": {"50 °C": 16, "275 °C": 82, "300 °C": 94}, "C left in broken ligands by its first dose": [0, 0, 0, 0, 0, 0, 0], "at_300_°C_where_the_cycles_give_no_growth": {"left_on_each_nm2": {"O*": 12, "Al(C2H5)*": 1.9, "Co*": 1.3, "N*": 0.84}, "most_limiting_step": "Co(CO)3(NO)* → Co(CO)2(NO)* + CO*, in the dose and purge of Co(CO)3(NO). Its barrier on the bare face is 0.00 eV. Made ten times faster both ways, it raises the growth a few cycles later from 0.12 to 0.37, the most of 14 tried that pile up no residue. Over the last 20 of 200 more cycles the mean growth is 0.27 with that haste, and 0.053 without."}}, "rev-vdW-DF2, if every adsorbate crowds every other": {"50 to 275 °C": "no growth of CoAl, with solid AlN favoured", "300 to 375 °C": "no growth of CoAl, with solid Al2O3 favoured", "400 to 500 °C": "self-limited growth, off the film's composition, with solid C favoured", "525 to 650 °C": "no growth of CoAl, with solid Al2O3 favoured"}}, "one_simulated_cycle": {"about": "Cycle 100 of rev-vdW-DF2's simulation at 400 °C, on each nm². Only the largest amounts are given.", "doses": [{"dose": "Co(CO)3(NO)", "gases_given_off_less_taken_up": {}, "left_after_its_purge": {"O*": 15, "Al*": 13, "Al(C2H5)*": 4.7}, "change_in_solids": {}}, {"dose": "Al(C2H5)3", "gases_given_off_less_taken_up": {"C2H4(g)": 0.0056}, "left_after_its_purge": {"O*": 15, "Al*": 13, "Al(C2H5)*": 4.7}, "change_in_solids": {}}]}, "simulated_window_up_to_400_°C": {"rev-vdW-DF2": "none", "r²SCAN+rVV10": "none", "optB88-vdW": "none", "RPBE": "none", "agreement": "No functional has one.", "rev-vdW-DF2, if every adsorbate crowds every other": "none", "self-limited growth, without the window's other conditions": {"rev-vdW-DF2": "none", "r²SCAN+rVV10": "none", "optB88-vdW": "none", "RPBE": "325 to 400 °C"}}}